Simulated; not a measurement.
{"formula": "Sr3CaTe4", "space_group": "Cmmm", "property": "Seebeck coefficient against doping and temperature", "of": {"carriers": "holes"}, "method": {"name": "Boltzmann equation at a constant relaxation time, on HSE06's bands with spin–orbit coupling, as our own script fitted them to its levels and r²SCAN's", "program": "The DFT code and BoltzTraP2 26.3.1", "known_error": "In our only tests with gaps over 1 eV in r²SCAN, on three oxides and TiCoSb, whose gaps reach 2.2 eV, it fell short of all 14 measured coefficients, typically by a third."}, "notes": ["BoltzTraP2 interpolated the bands from 229 k-points that symmetry leaves distinct, and misses further points near the edges by about 1 meV.", "Each mass is that of one parabolic band with as many holes and the same conductivity or Seebeck coefficient.", "The values without an axis are for grains of all orientations side by side.", "While one sign of carrier conducts, the coefficient depends on how the relaxation time changes with energy, and not on its length. The second set of values has scattering in proportion to the density of states, which in doped crystals missed measurements by more, nearly always falling short, and sometimes had the wrong sign.", "The highest power factor is sought among the dopings of 10¹⁷ to 10²¹ per cm³ that give the coefficient the carriers' own sign, and leave the Fermi level within 0.5 eV of the gap.", "Doping only moves the Fermi level in the static crystal's bands, which is crude at 10²¹ per cm³. Phonon drag and polarons are left out, and whether the crystal can be so doped or so heated isn't calculated.", "The remaining notes are on the crystal's structure and ground state.", "The gap in r²SCAN+rVV10 is typically 20 to 30% too narrow, by our tests.", "With spin–orbit coupling a gap in r²SCAN+rVV10 is usually too narrow, so it needn't be nearer the real one than the gap without."], "values": {"net_doping_per_cm3": [1e+18, 1e+19, 1e+20, 1e+21], "seebeck_coefficient_microvolt_per_K": {"300 K": [454, 260, 97, 27], "600 K": [546, 350, 167, 52], "900 K": [603, 405, 216, 74]}, "seebeck_coefficient_with_scattering_by_density_of_states_microvolt_per_K": {"300 K": [398, 209, 62, 7], "600 K": [490, 294, 117, 14], "900 K": [542, 345, 158, 23]}, "seebeck_coefficient_by_axis_microvolt_per_K": {"a": {"300 K": [454, 260, 97, 27], "600 K": [547, 350, 167, 50], "900 K": [603, 405, 216, 69]}, "b": {"300 K": [453, 260, 97, 27], "600 K": [546, 350, 167, 52], "900 K": [603, 405, 216, 73]}, "c": {"300 K": [454, 260, 97, 26], "600 K": [546, 350, 167, 52], "900 K": [603, 406, 217, 79]}}, "conductivity_over_relaxation_time_1e18_per_ohm_m_s": {"300 K": [0.055, 0.55, 5.2, 38], "600 K": [0.052, 0.51, 4.9, 37], "900 K": [0.048, 0.47, 4.6, 35]}, "conductivity_over_relaxation_time_by_axis_1e18_per_ohm_m_s": {"a": {"300 K": [0.055, 0.55, 5.2, 38], "600 K": [0.051, 0.51, 4.9, 37], "900 K": [0.048, 0.47, 4.6, 35]}, "b": {"300 K": [0.056, 0.56, 5.2, 38], "600 K": [0.052, 0.52, 4.9, 37], "900 K": [0.048, 0.48, 4.6, 36]}, "c": {"300 K": [0.055, 0.55, 5.2, 37], "600 K": [0.051, 0.51, 4.9, 37], "900 K": [0.048, 0.47, 4.6, 35]}}, "fermi_level_below_the_valence_band_top_eV": {"300 K": [-0.07, -0.01, 0.1, 0.4], "600 K": [-0.2, -0.08, 0.07, 0.39], "900 K": [-0.35, -0.17, 0.03, 0.37]}, "conductivity_mass_in_electron_masses": {"300 K": [0.51, 0.51, 0.54, 0.74], "600 K": [0.55, 0.55, 0.57, 0.76], "900 K": [0.59, 0.59, 0.62, 0.8]}, "seebeck_mass_in_electron_masses": {"300 K": [0.73, 0.74, 0.75, 0.89], "600 K": [0.75, 0.76, 0.77, 0.87], "900 K": [0.78, 0.78, 0.79, 0.85]}, "highest_power_factor_over_relaxation_time_1e10_W_per_m_K2_s": {"300 K": 5.2, "600 K": 14, "900 K": 25}, "doping_at_that_power_factor_per_cm3": {"300 K": 6e+19, "600 K": 2e+20, "900 K": 3e+20}, "seebeck_coefficient_at_that_power_factor_microvolt_per_K": {"300 K": 131, "600 K": 136, "900 K": 140}, "gap_of_these_bands_eV": 2.09}, "structure": {"cell": {"a": 9.32, "b": 13.178, "c": 4.659}, "sites": [["Sr", "2a", 0, 0, 0], ["Sr", "4f", 0.25, 0.25, 0.5], ["Ca", "2b", 0.5, 0, 0], ["Te", "4h", 0.2584, 0, 0.5], ["Te", "4i", 0, 0.2543, 0]], "relaxed_in": "r²SCAN+rVV10", "starting_structure": "a calculated one from the Alexandria database"}, "ground_state": {"method": "r²SCAN+rVV10", "program": "dft", "energy_above_hull_meV_per_atom": 8, "magnetic_order": "none"}, "notes_on_the_results": {"notes": ["The bands are r²SCAN's, corrected by a fit to HSE06's own levels at 45 k-points. Near the edges the fit misses a point that is left out of it by about 1 meV, on average.", "The bands have a gap of 2.09 eV, against a gap of 1.79 eV in r²SCAN with spin–orbit coupling.", "Within 0.3 eV of their top, the valence bands have maxima at Γ (one valley, shared by 2 bands)."]}, "run_times": {"this_property": ["r²SCAN single point, 2 runs (8 atoms): 9 s (32 k-points) and 17 s (128 k-points) on 4 vCPUs (AMD EPYC).", "r²SCAN single point with band energies, 2 runs (8 atoms, 32 k-points): 12 s (bands at 22 k-points) and 26 s (bands at 79 k-points) on 4 vCPUs (AMD EPYC).", "r²SCAN+SOC single point with band energies, 4 runs (8 atoms, 32 k-points): from 8 s (bands at 33 k-points) to 19 s (bands at 116 k-points) on 16 vCPUs, summing to 56 s.", "r²SCAN+SOC single point with band energies (8 atoms, 32 k-points, bands at 6 k-points): 34 s on 4 vCPUs (Intel Xeon).", "Gaussian-process model of a hybrid's correction to the bands, 3 runs: 1 to 2 s each on 4 vCPUs (AMD EPYC), summing to 4 s.", "HSE06+SOC single point with band energies, 2 runs (8 atoms, 12 k-points, light settings): 64 s (bands at 22 k-points) and 2.5 min (bands at 17 k-points) on 16 vCPUs.", "BoltzTraP2, band interpolation and Boltzmann transport (8 atoms, 7 bands, 229 irreducible k-points): 9 s on 4 vCPUs (AMD EPYC).", "BoltzTraP2, band interpolation and search for valleys (8 atoms, 7 bands, 229 irreducible k-points): 7 s on 4 vCPUs (AMD EPYC).", "Together these used 81 vCPU-minutes."]}}